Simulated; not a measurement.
{"material": "amorphous SiO₂/largely crystalline HfO₂ with an oxide layer of 75% Ho and 25% Ba", "family": "dipole layers between amorphous silica and largely crystalline hafnia", "design": {"dopant": "Ba", "codopant": "Ho", "share": 75}, "added_cations_1e14_per_cm2": {"Ba": 1.81, "Ho": 5.44}, "method": "Learned potentials made this structure. NEP89 quenched the two films, and PET-MAD relaxed them, and then, with every mass set to 25 u, melted the middle of the stack at 5000 K, held it at 3200 K for 4.5 ps, cooled it to 1400 K in 9 ps and then to 100 K, and relaxed it. r²SCAN in our DFT code at 500 eV (PAW, Γ point, dipole correction) then relaxed it for up to 12 steps, towards 0.12 eV/Å. Atoms tagged 0 stayed where the potentials put them, and those tagged 2 moved as one body. The undoped stacks' and crystalline oxides' values were calculated beforehand in our DFT code, with the same PAW files. A threshold shift is the vacuum step of a blank, which is the same stack with a layer of HfO₂, less this stack's. The learned potential is poor for open 4f shells, so it melted Y in place of Ho, and only the DFT relaxation tells the two apart. There Ho is trivalent, with its 4f electrons held in the core, so their levels are left out of the gap.", "check_against_measurements": "This method missed its check: for six elements, differences between mean shifts were 0.32 V off, where 0.25 was allowed and predicting no change gives 0.44. That supports a large change's direction, and not its size. The other quantities are unchecked. No measured shift was compared for Ba. No measured shift was compared for Ho.", "limits": "There is no silicon channel, gate metal or fixed charge, and the layer was put at the interface by hand. The potentials have no explicit long-range electrostatics. PET-MAD's energies favour large dipoles more than r²SCAN's do, so it probably exaggerates differences between layers. The slab's free faces can set its gap. The melt's height is fixed by an assumed volume for each oxide, which the added thickness mostly repeats.", "note": "This is one small glass. Its step scatters from glass to glass by 0.6 to 1.2 V, depending on the layer, so only the mean of many is a prediction. A state's shares are as our DFT code divides it among the atoms, and another division would give other shares.", "caution": "Some of these results are doubtful; see the notes after them.", "zero_of_the_shifts": "The blank only adds HfO₂ to HfO₂, which should shift nothing, yet its vacuum step lies 0.26 ± 0.05 V from that of the stack with no layer, for an unknown cause. So the zero of these shifts is unsure by about that much, and those from the blank were mostly more negative than the measured ones.", "threshold_shift_of_all_cells_V": {"mean": -0.553, "standard_error": 0.078, "cells": 128, "mean_from_the_stack_with_no_layer": -0.289}, "r2SCAN": {"vacuum_step_hafnia_less_silica_eV": -0.451, "slab_gap_eV": 3.868, "highest_filled_state_shares": {"Si": 0.01, "O": 0.94, "Hf": 0.03, "Ba": 0.01, "Ho": 0.02}, "lowest_empty_state_shares": {"Si": 0.16, "O": 0.69, "Hf": 0.05, "Ba": 0.02, "Ho": 0.09}, "threshold_shift_V": -0.921, "largest_force_left_eV_per_angstrom": 0.12, "dopants": {"Ba": {"effective_coordination_number": 5.57, "oxygen_bond_angstrom": 2.683, "share_of_its_oxygens_on_Si": 0.5, "share_of_its_oxygens_on_Hf": 0.7}, "Ho": {"effective_coordination_number": 5.17, "oxygen_bond_angstrom": 2.23, "share_of_its_oxygens_on_Si": 0.44, "share_of_its_oxygens_on_Hf": 0.59}}, "Si_O_Si_bridges": 41, "oxygens_on_one_Si": 14, "O_O_bonds": 0}, "structure_from_the_learned_potentials": {"cell_angstrom": [10.5, 10.5, 29.0], "elements": "Si Si Si O Si O Si O O O O Si Si Si Si O O Si O Si Si O O Si O Si O O Si O O Si O Si O Si Si O Si Si Si O O O O O O O O Si O O O O Si O O O O O O O O O O O O O O O O O O Hf Hf O O O O O O O O O Hf O O O O O O O O Hf O O O Hf O Hf O O Hf O Hf Hf Hf O O O Hf O O Hf Hf O O Hf O O Hf Hf O O O Hf Hf O O Hf Hf O Hf O O O O Hf Hf O O Hf O O O O Ba Ho O Ho O Ho O O Ho O Ba O O Ho Ho O O", "tags": "1011110001110111010111011010011010000100011100000101010010010000010101112111121121112221222121112212112211222222221122221121211112112121121212211111111111111111111", "positions_angstrom": [[3.558, 5.43, 10.98], [4.583, 10.281, 6.025], [5.894, 6.97, 11.182], [9.181, 1.836, 12.069], [2.766, 0.65, 11.197], [8.285, 4.148, 10.015], [7.96, 3.932, 8.41], [3.571, 0.845, 5.267], [2.392, 4.998, 7.529], [9.321, 4.702, 15.737], [5.8, 6.878, 9.568], [6.552, 9.531, 12.822], [2.43, 1.911, 5.784], [4.344, 0.366, 14.749], [5.073, 2.65, 10.439], [2.82, 0.62, 9.593], [4.439, 0.126, 7.628], [8.901, 3.513, 16.772], [9.932, 1.533, 7.283], [8.433, 5.429, 11.062], [7.955, 1.324, 11.115], [4.411, 6.556, 11.795], [4.771, 2.489, 8.805], [0.116, 1.549, 12.807], [6.969, 5.87, 11.694], [3.667, 1.329, 8.429], [3.049, 6.358, 9.715], [2.744, 3.464, 5.355], [8.448, 7.494, 6.581], [2.778, 9.698, 11.815], [3.473, 1.664, 14.289], [3.612, 7.319, 6.312], [2.281, 5.1, 11.88], [7.721, 10.218, 5.843], [0.664, 5.128, 5.663], [2.115, 6.365, 8.36], [6.062, 6.389, 8.05], [6.597, 2.281, 10.838], [2.249, 4.91, 5.904], [8.604, 1.15, 8.137], [9.87, 1.815, 5.679], [4.569, 4.176, 10.754], [0.33, 8.372, 10.268], [8.799, 6.696, 10.115], [9.361, 3.34, 5.342], [0.924, 1.578, 5.214], [7.606, 2.42, 7.952], [9.434, 7.773, 7.859], [8.337, 8.736, 5.541], [10.027, 7.362, 9.307], [4.711, 6.505, 7.19], [4.016, 1.79, 11.42], [7.852, 10.403, 7.456], [7.362, 0.07, 11.875], [9.651, 4.77, 6.085], [9.295, 4.494, 7.658], [0.634, 6.226, 8.937], [6.132, 10.405, 5.498], [3.072, 6.178, 5.255], [9.44, 5.239, 12.283], [4.128, 8.732, 5.725], [7.008, 7.414, 7.275], [8.808, 6.131, 5.751], [6.715, 4.896, 8.04], [2.352, 7.602, 7.321], [1.466, 1.51, 11.759], [8.712, 0.802, 5.1], [7.332, 3.484, 17.267], [2.51, 1.845, 7.411], [8.718, 0.939, 9.728], [6.051, 8.455, 11.708], [0.493, 2.948, 13.527], [8.637, 1.696, 23.827], [0.378, 8.854, 18.026], [8.283, 10.428, 19.742], [4.338, 10.21, 18.291], [5.312, 0.898, 15.942], [8.606, 3.447, 21.872], [1.938, 8.458, 19.457], [9.612, 3.793, 18.283], [0.952, 8.682, 23.9], [4.426, 8.653, 20.29], [4.495, 5.131, 20.181], [9.811, 5.271, 20.272], [4.761, 5.184, 22.357], [8.64, 8.688, 23.836], [8.604, 10.435, 21.88], [9.945, 8.983, 16.029], [5.881, 3.438, 22.06], [3.391, 1.689, 23.839], [8.609, 6.946, 21.871], [1.981, 5.204, 19.965], [0.636, 6.941, 22.071], [0.583, 5.227, 18.582], [1.646, 3.384, 17.964], [7.284, 5.124, 19.85], [3.392, 8.679, 23.827], [7.35, 6.937, 23.453], [7.21, 1.816, 19.706], [10.016, 5.192, 22.358], [4.283, 3.434, 18.018], [9.994, 6.921, 18.21], [7.345, 3.442, 23.453], [3.357, 6.918, 21.879], [8.465, 6.991, 19.729], [2.995, 10.366, 19.699], [10.017, 8.687, 22.37], [3.351, 10.441, 21.882], [3.352, 3.429, 21.873], [3.39, 5.175, 23.833], [10.017, 1.69, 22.365], [0.95, 1.69, 23.895], [0.947, 5.19, 23.891], [7.348, 10.439, 23.461], [5.82, 8.687, 18.47], [1.592, 0.112, 18.091], [0.629, 3.44, 22.074], [2.101, 10.436, 23.47], [6.201, 8.685, 23.884], [0.63, 10.437, 22.087], [3.138, 3.331, 19.774], [3.208, 6.923, 19.846], [6.196, 5.188, 23.882], [9.609, 0.004, 18.227], [8.637, 5.196, 23.824], [8.299, 3.452, 19.872], [3.029, 4.348, 16.532], [5.332, 10.357, 13.508], [4.416, 1.701, 20.15], [2.1, 6.932, 23.464], [1.075, 9.176, 14.871], [1.896, 1.72, 19.936], [4.76, 1.689, 22.363], [9.738, 8.723, 20.118], [6.198, 1.695, 23.886], [9.753, 1.755, 20.164], [7.211, 8.673, 20.041], [4.768, 8.683, 22.36], [0.399, 1.671, 18.439], [5.876, 10.439, 22.076], [5.718, 8.432, 16.43], [2.101, 3.436, 23.461], [5.882, 6.934, 22.062], [1.763, 8.357, 16.598], [7.509, 8.887, 13.905], [3.229, 9.632, 14.948], [7.795, 7.095, 15.601], [3.792, 7.608, 16.183], [0.204, 0.246, 13.752], [0.185, 5.088, 14.003], [9.672, 2.113, 16.538], [1.831, 7.805, 11.646], [7.016, 10.314, 18.103], [1.037, 7.557, 13.694], [5.584, 1.521, 18.077], [2.102, 5.874, 17.32], [8.026, 0.249, 15.678], [4.418, 7.077, 18.28], [2.221, 4.496, 14.739], [5.766, 5.226, 18.255], [2.674, 3.129, 13.092], [7.178, 7.006, 18.124], [4.622, 5.455, 16.163]]}, "structure_after_r2SCAN": {"cell_angstrom": [10.5, 10.5, 29.0], "elements": "Si Si Si O Si O Si O O O O Si Si Si Si O O Si O Si Si O O Si O Si O O Si O O Si O Si O Si Si O Si Si Si O O O O O O O O Si O O O O Si O O O O O O O O O O O O O O O O O O Hf Hf O O O O O O O O O Hf O O O O O O O O Hf O O O Hf O Hf O O Hf O Hf Hf Hf O O O Hf O O Hf Hf O O Hf O O Hf Hf O O O Hf Hf O O Hf Hf O Hf O O O O Hf Hf O O Hf O O O O Ba Ho O Ho O Ho O O Ho O Ba O O Ho Ho O O", "tags": "1011110001110111010111011010011010000100011100000101010010010000010101112111121121112221222121112212112211222222221122221121211112112121121212211111111111111111111", "positions_angstrom": [[3.517, 5.464, 10.982], [4.583, 10.281, 6.025], [5.944, 6.899, 11.191], [9.152, 1.84, 12.102], [2.76, 0.593, 11.148], [8.334, 4.106, 10.003], [7.96, 3.932, 8.41], [3.571, 0.845, 5.267], [2.392, 4.998, 7.529], [9.567, 4.95, 15.54], [5.814, 6.866, 9.573], [6.698, 9.559, 12.726], [2.43, 1.911, 5.784], [4.497, 0.488, 14.609], [5.059, 2.607, 10.449], [2.805, 0.57, 9.544], [4.439, 0.126, 7.628], [9.07, 3.774, 16.558], [9.932, 1.533, 7.283], [8.472, 5.402, 11.029], [7.972, 1.369, 11.07], [4.465, 6.491, 11.789], [4.771, 2.489, 8.805], [0.169, 1.638, 12.723], [6.988, 5.753, 11.661], [3.667, 1.329, 8.429], [3.101, 6.357, 9.671], [2.744, 3.464, 5.355], [8.448, 7.494, 6.581], [2.721, 9.648, 11.78], [3.583, 1.723, 14.07], [3.612, 7.319, 6.312], [2.182, 5.284, 11.844], [7.721, 10.218, 5.843], [0.664, 5.128, 5.663], [2.115, 6.365, 8.36], [6.062, 6.389, 8.05], [6.606, 2.348, 10.838], [2.249, 4.91, 5.904], [8.604, 1.15, 8.137], [9.87, 1.815, 5.679], [4.364, 4.062, 10.866], [0.199, 8.429, 10.289], [8.734, 6.661, 10.037], [9.361, 3.34, 5.342], [0.924, 1.578, 5.214], [7.606, 2.42, 7.952], [9.434, 7.773, 7.859], [8.337, 8.736, 5.541], [9.982, 7.38, 9.318], [4.711, 6.505, 7.19], [4.073, 1.639, 11.36], [7.852, 10.403, 7.456], [7.333, 0.022, 11.582], [9.651, 4.77, 6.085], [9.295, 4.494, 7.658], [0.657, 6.278, 9.002], [6.132, 10.405, 5.498], [3.072, 6.178, 5.255], [9.546, 5.313, 12.191], [4.128, 8.732, 5.725], [7.008, 7.414, 7.275], [8.808, 6.131, 5.751], [6.715, 4.896, 8.04], [2.352, 7.602, 7.321], [1.488, 1.527, 11.64], [8.712, 0.802, 5.1], [7.496, 3.797, 17.003], [2.51, 1.845, 7.411], [8.801, 1.024, 9.714], [6.141, 8.343, 11.796], [0.595, 3.063, 13.342], [8.808, 1.996, 23.61], [0.536, 9.14, 17.894], [8.444, 10.729, 19.53], [4.513, 10.516, 18.089], [5.443, 1.143, 15.753], [8.778, 3.747, 21.656], [2.114, 8.756, 19.294], [9.782, 4.063, 18.059], [1.124, 8.982, 23.684], [4.616, 8.948, 20.07], [4.668, 5.427, 19.962], [9.99, 5.546, 20.044], [4.933, 5.485, 22.14], [8.812, 8.989, 23.62], [8.776, 10.736, 21.664], [10.101, 9.197, 15.905], [6.053, 3.738, 21.844], [3.563, 1.989, 23.622], [8.781, 7.247, 21.654], [2.158, 5.529, 19.68], [0.808, 7.241, 21.854], [0.746, 5.508, 18.315], [1.83, 3.652, 17.762], [7.449, 5.402, 19.625], [3.564, 8.98, 23.61], [7.522, 7.238, 23.236], [7.387, 2.116, 19.46], [10.188, 5.493, 22.141], [4.469, 3.71, 17.813], [10.141, 7.195, 17.995], [7.517, 3.742, 23.236], [3.529, 7.218, 21.662], [8.626, 7.263, 19.518], [3.176, 10.665, 19.494], [10.188, 8.988, 22.153], [3.523, 10.742, 21.665], [3.524, 3.729, 21.656], [3.562, 5.476, 23.616], [10.189, 1.99, 22.148], [1.122, 1.991, 23.678], [1.119, 5.49, 23.674], [7.52, 10.74, 23.244], [5.984, 8.977, 18.247], [1.763, 0.391, 17.902], [0.801, 3.74, 21.858], [2.273, 10.736, 23.253], [6.373, 8.986, 23.668], [0.802, 10.738, 21.87], [3.312, 3.62, 19.56], [3.38, 7.229, 19.653], [6.368, 5.489, 23.665], [9.777, 0.299, 18.03], [8.809, 5.497, 23.607], [8.481, 3.746, 19.662], [3.217, 4.568, 16.314], [5.515, 10.412, 13.427], [4.594, 2.0, 19.928], [2.272, 7.232, 23.247], [1.218, 9.302, 14.757], [2.069, 2.013, 19.735], [4.932, 1.99, 22.146], [9.92, 9.009, 19.9], [6.37, 1.995, 23.669], [9.927, 2.056, 19.956], [7.395, 8.964, 19.82], [4.94, 8.984, 22.143], [0.576, 1.948, 18.239], [6.048, 10.739, 21.859], [5.867, 8.693, 16.224], [2.272, 3.736, 23.245], [6.054, 7.234, 21.845], [1.936, 8.597, 16.49], [7.801, 9.066, 13.746], [3.387, 9.758, 14.8], [8.068, 7.304, 15.48], [3.957, 7.817, 16.008], [0.301, 0.373, 13.697], [0.422, 5.219, 13.825], [9.824, 2.367, 16.324], [1.734, 7.792, 11.578], [7.18, 10.602, 17.888], [1.095, 7.617, 13.631], [5.751, 1.804, 17.866], [2.21, 6.099, 16.961], [8.186, 0.49, 15.48], [4.565, 7.345, 18.068], [2.431, 4.515, 14.517], [5.914, 5.512, 18.048], [2.764, 3.155, 12.9], [7.32, 7.281, 17.931], [4.787, 5.708, 15.959]]}, "notes_on_the_results": {"known_limit": "Where our DFT code holds a lanthanide's 4f shell in the core, it uses pslibrary's PAW files with an added f projector. That projector was set by agreement with VASP, so a repeat in VASP isn't wholly independent. "}, "run_times": ["melt and quench of 2 cells with the learned potential PET-MAD, 64 runs (163 atoms): 2,783 to 5,676 s each on 4 vCPUs (AMD EPYC, Intel Xeon).", "r²SCAN relaxation in our DFT code, 128 runs (163 atoms): 131 to 1,271 s each on 16 vCPUs (AMD EPYC, Intel Xeon).", "HSE06 single point in our DFT code, 4 runs (163 atoms): 660 to 1,453 s each on 16 vCPUs (Intel Xeon)."]}